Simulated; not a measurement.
{"material": "amorphous Mo₅₀Ni₅₀", "nominal_atomic_percent": {"Mo": 50.0, "Ni": 50.0}, "how_its_cells_were_made": "The learned potential PET-MAD-S 1.6 cooled 6 melts of about 100 atoms (starting temperature 1800 to 2000 K) at 14 to 44 K/ps, with its pressure corrected to DFT's, to 45% of their starting temperature, and then to 300 K in a few ps. VASP, in r²SCAN at one k-point, without spin, then relaxed each glass's atoms and volume at 0 K. So fast a quench leaves more disorder than a real glass has, and the composition may really crystallise or unmix.", "cell": "Number 6 of 6. One cell's values scatter about the glass's.", "atoms_in_the_cell": {"Mo": 50, "Ni": 50}, "structure": {"method": "A learned potential's quench, relaxed in r²SCAN by VASP.", "cubic_cell_side_angstrom": 10.97, "positions_angstrom": {"Mo": [[1.14, 4.17, 8.65], [7.07, 6.42, 8.53], [0.16, 5.35, 5.02], [3.41, 8.4, 6.68], [2.04, 1.71, 2.21], [6.66, 8.74, 1.59], [8.79, 1.72, 6.99], [2.34, 4.41, 1.51], [2.41, 9.97, 0.92], [3.51, 10.33, 4.85], [3.16, 5.28, 10.07], [7.44, 8.04, 4.33], [2.63, 10.58, 9.01], [6.02, 1.07, 5.34], [2.92, 7.91, 9.61], [0.12, 10.76, 8.7], [10.85, 5.71, 2.5], [9.59, 8.15, 9.1], [10.49, 6.68, 7.16], [6.33, 1.76, 2.75], [7.6, 3.48, 5.33], [4.79, 7.81, 3.98], [6.54, 0.31, 0.69], [5.67, 2.74, 10.73], [5.24, 5.11, 0.63], [5.7, 2.48, 7.58], [7.55, 1.61, 9.24], [7.85, 6.82, 0.04], [9.78, 3.0, 9.39], [5.33, 8.93, 8.19], [0.86, 1.87, 7.49], [1.25, 1.78, 10.36], [0.24, 8.35, 2.2], [1.24, 10.37, 3.72], [4.48, 10.31, 2.53], [4.1, 7.36, 1.39], [1.57, 1.67, 4.92], [7.94, 8.36, 7.08], [10.63, 2.62, 1.12], [3.68, 1.2, 0.32], [8.26, 5.89, 6.12], [1.42, 7.98, 5.22], [8.69, 0.52, 1.96], [9.06, 3.29, 3.03], [3.64, 5.84, 5.51], [5.12, 3.49, 4.69], [9.58, 9.79, 3.68], [7.21, 9.43, 9.78], [4.63, 9.56, 10.81], [9.23, 9.31, 0.56]], "Ni": [[5.37, 4.52, 9.04], [0.77, 6.59, 9.44], [8.18, 10.32, 5.72], [1.14, 8.52, 7.98], [4.41, 5.37, 2.99], [1.62, 10.42, 6.51], [10.29, 9.16, 6.5], [4.41, 6.48, 8.09], [4.19, 0.03, 7.14], [8.85, 7.44, 2.3], [9.49, 0.7, 10.5], [2.83, 3.81, 3.98], [7.77, 4.0, 7.91], [4.41, 3.14, 2.04], [5.17, 0.54, 9.32], [6.63, 0.0, 7.51], [3.54, 4.24, 7.52], [10.61, 1.28, 3.32], [5.8, 9.54, 5.67], [10.47, 0.36, 5.65], [10.29, 6.9, 0.3], [8.82, 10.48, 8.19], [0.17, 10.95, 1.22], [6.95, 10.36, 3.54], [10.29, 2.78, 5.24], [1.64, 3.89, 6.13], [5.8, 4.87, 6.73], [6.25, 5.7, 4.53], [10.07, 4.1, 7.12], [0.68, 8.93, 10.49], [0.44, 4.72, 10.93], [1.78, 6.91, 0.85], [5.78, 7.23, 6.28], [6.5, 6.49, 2.33], [8.54, 5.56, 3.69], [9.49, 5.48, 9.23], [2.01, 6.24, 7.31], [6.69, 4.15, 2.59], [2.23, 6.23, 3.36], [3.91, 1.53, 3.82], [7.48, 4.4, 10.2], [8.0, 2.66, 0.77], [3.35, 2.21, 8.82], [3.53, 2.14, 6.22], [0.61, 3.47, 3.32], [9.05, 4.84, 0.99], [2.62, 8.51, 3.0], [8.4, 1.26, 4.38], [5.47, 7.29, 10.21], [9.88, 7.45, 4.62]]}}, "density": {"method": "The volume that VASP's r²SCAN gave after the learned potential's quench.", "known_error": "Against 31 measured amorphous metals it was 3% high on average, and its root-mean-square error in a change was 9%.", "g_per_cm3": 9.73}, "resistivity": {"method": "Calculated by the Kubo–Greenwood formula, in r²SCAN without spin, by our plane-wave PAW DFT code, at 500 eV on a shifted 3×3×3 mesh. The formula's delta function is broadened to a half-width of 0.1 eV at 1/e of its height. The conductivity is averaged over the axes. The structure is VASP's relaxed one, with no thermal motion, so the temperature enters only by the Fermi function. Spin–orbit coupling, localisation beyond the cell, and a real sample's impurities, voids and surfaces are left out.", "known_error": "It narrowly missed our bar on 93 measured amorphous metals with under 40% of Mn, Fe and Co. It was about 10% low on average, and the root-mean-square error of the logarithm was 26% (32% among films), against 53% for one constant. By a split made afterwards, the 71 that are based on transition metals give 21% against 28%, with 83% of clearly different pairs in the right order, where our bar is 85%. All ten that measure over 300 µΩ cm came out at 0.4 to 0.7 of that. Only one of the 93 held nitrogen, and none was a boride or phosphide of an early transition metal.", "cautions": ["Some of these results are doubtful; see the notes after them."], "at_300_k_microohm_cm": 116.0, "at_other_broadenings_microohm_cm": {"0.05 eV": 122.0, "0.2 eV": 111.0, "0.4 eV": 107.0}, "notes_on_the_results": {"cautions": ["In this cell, Bragg reflections are stronger than in most of our glasses, and such partial order can lower the resistivity.", "Among the checked alloys that were calculated at 100 to 200 µΩ cm, one constant did as well as this method (22%), so a small difference from another such alloy may not be real."]}}, "density_of_states": {"method": "Our sums over the same levels, in r²SCAN without spin, by our plane-wave PAW DFT code, each broadened by exp(−x²/s²) with s = 0.15 eV, and counting both spins.", "known_error": "It wasn't checked against measurements. A measured Sommerfeld coefficient is larger than the bare one, by the electrons' coupling to vibrations and spins.", "at_the_fermi_level_per_ev_and_atom": 0.96}, "run_times": ["r²SCAN ground state and Kubo–Greenwood sums in our DFT code (100 atoms): 283 s on 16 vCPUs (AMD EPYC)."]}